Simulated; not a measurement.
{"material": "perovskite CaTiO₃ with 2 La for Ca and 2 Sc for Ti in 8 formula units, with its cations in a quasi-random order, stress-free", "wanted": "its permittivity, soft modes and gap, as a capacitor's dielectric", "series": ["perovskite ATiO₃ with 2 La for A and 2 Sc for Ti in 8 formula units, with its cations in a quasi-random order, stress-free: A changes", "perovskite CaTiO₃ with 2 La for Ca and 2 M for Ti in 8 formula units, with its cations in a quasi-random order, stress-free: M changes", "perovskite CaTiO₃ with 2 La for Ca in 8 formula units, made neutral, with its cations in a quasi-random order, stress-free: what makes it neutral changes", "perovskite CaTiO₃ with n times 1 La for Ca and 1 Sc for Ti, with its cations in a quasi-random order, stress-free: the share changes", "perovskite CaTiO₃ with 2 M for Ca and 2 Sc for Ti in 8 formula units, with its cations in a quasi-random order, stress-free: M changes"], "method": "Plane-wave PAW DFT in VASP 6.6.1 (a patched build, r10), at 0 K and without spin, in a neutral periodic cell, Ca₆La₂Ti₆Sc₂O₂₄. It has a cutoff of 600 eV, mostly the GW potentials, a correction for Pulay stress, and 8 k-points, moved a quarter of a step off Γ. Its cations' order is the one in that cell whose pair correlations are nearest to a random alloy's. The learned potential PET-MAD searched for distortions from 34 shaken starts, and PBEsol relaxed its lowest 3 minima and went on from the lowest. As the cell repeats, its added La and Sc atoms form endless rows of sites under 4 Å apart. Each functional relaxed the atoms and the lattice itself, and went on downhill wherever a vibration at Γ was unstable, alone or with a strain, whose stiffness was taken from the learned potential. So only distortions with this cell's period were tried. Force constants are by central differences: along all 117 directions in PBEsol, and along the soft and polar ones (20 in r²SCAN+rVV10 and 26 in the LDA) in the others, with PBEsol's between the rest. Optical permittivities and Born charges are by perturbation theory, which VASP doesn't have for meta-GGAs. So each permittivity that is labelled r²SCAN+rVV10 has that functional's structure and forces, but PBEsol's optical part and Born charges on that structure. For fields of 1 MV/cm, the atoms are relaxed at fixed strain under the field's forces on their zero-field Born charges, with the symmetry that the field leaves. Gaps are on a finer mesh through Γ. A hybrid's is for the r²SCAN+rVV10 structure, as PBEsol's gap there plus the hybrid's change from it on a coarse mesh. The dielectric-dependent hybrid is PBE0 with its share of exact exchange set to 1 over PBEsol's mean optical permittivity there.", "definitions": "Permittivities are relative and at fixed strain, for one domain with classical ions at 0 K, and have no part from moving walls, hopping defects or carriers. a, b and c are the conventional axes of the ideal perovskite structure, as this cell deforms them. Where it shears them, values along a, b and c are along the three perpendicular directions that lie nearest to them. A mean is a third of the trace. A numerical range is for every force constant being 0.1 eV/Å² stiffer or softer, and a permittivity is given as over a value where a direction that carries a dipole is too flat to resolve. The permittivity between two fields is the change in electric displacement over the change in field, each applied to the relaxed cell. An axis's soft mode is the lowest transverse vibration that gives at least a tenth of the ions' permittivity along it, or else the one that gives most. Where several give about a tenth, a slight change in the forces can change which that is. A negative frequency is an imaginary one. A polar distortion is one that allows a polarisation which the ions on their ideal sites wouldn't, and may be only a dopant's off-centring. Shifts are from the nearest ideal sites, less the anions' mean shift. Their polarisation has no part from the electrons, and includes that of the atoms that move around a dopant or vacancy, which isn't ferroelectricity. Space groups hold within 0.012 Å, and coordinations are Hoppe's effective ones. A cell's framework is the bonds of the cations on Ti's sites, up to 1.3 times each one's mean length. The cell counts as its phase while it keeps most of the ideal framework's bonds, gains few others, and keeps roughly its shape, so it may be tilted, distorted, or rebuilt around a dopant.", "known_errors": ["Against measurements, where the first method is judged by marks that were set beforehand. In these checks alone, a cell with any polar distortion counts as having a 1/ε of 0, since none of the measured crystals is ferroelectric.", "1/ε of titanates and KTaO₃ at room temperature, in r²SCAN+rVV10, PBEsol and the LDA: 5 values are off by a mean 46%, 61% and 32%, or with signs −43%, −61% and −12% (mark 20%). That misses. Scored again afterwards, with each polar cell's own permittivity: 5 values are off by a mean 36%, 42% and 32%, or with signs −33%, −41% and −12%.", "1/ε of rutile, titanates and BaZrO₃ under 50 K, in r²SCAN+rVV10, PBEsol and the LDA: 6 values are off by a mean 32%, 49% and 31%, or with signs −27%, −49% and −2.7% (mark 20%). That misses.", "1/ε between undoped oxides or their axes, in r²SCAN+rVV10, PBEsol and the LDA: 20 changes are off by 23%, 24% and 26% of their mean size (mark 50%); the sign is right in 20, 20 and 20 of 20 (mark 80%). That passes. Scored again afterwards, with each polar cell's own permittivity: 20 changes are off by 24%, 26% and 26% of their mean size; the sign is right in 20, 19 and 20 of 20.", "1/ε with doping or alloying, in rutile, perovskites and MgO, where Al in rutile has only a sign, in r²SCAN+rVV10, PBEsol and the LDA: 7 changes are off by 132%, 122% and 136% of their mean size (mark 50%); the sign is right in 8, 5 and 7 of 10 (mark 80%). That misses. Scored again afterwards, with each polar cell's own permittivity: 7 changes are off by 62%, 72% and 63% of their mean size; the sign is right in 8, 6 and 7 of 10.", "Whether a crystal, alloy or strained film is ferroelectric when cold, in r²SCAN+rVV10, PBEsol and the LDA: it's right in 17, 15 and 17 of 19 (mark 80%). That passes.", "SrTiO₃'s permittivity between ±1 MV/cm at room temperature, from a fit that is probably extrapolated, and which of two directions in rutile a field lowers more, in r²SCAN+rVV10, PBEsol and the LDA: 1 value is off by 39%, 54% and 17%, or with signs 39%, 54% and 17% (mark 30%); the sign is right in 1, 1 and 1 of 1 (mark 100%). That misses.", "Undoped oxides' soft modes at room temperature, in r²SCAN+rVV10, PBEsol and the LDA: 11 values are off by a mean 17%, 27% and 15%, or with signs −14%, −27% and −9% (mark 15%). That misses.", "Undoped oxides' lattice constants at room temperature, in r²SCAN+rVV10, PBEsol and the LDA: 12 values are off by a mean 0.2%, 0.3% and 1.2%, or with signs −0.2%, −0.3% and −1.2% (mark 0.5%). That passes.", "Undoped oxides' optical permittivity, which for the first method is PBEsol's on its structure, in r²SCAN+rVV10, PBEsol and the LDA: 7 values are off by a mean 15%, 16% and 15%, or with signs 15%, 16% and 15% (mark 10%). That misses.", "Undoped oxides' gaps, mostly optical ones, in HSE06, the dielectric-dependent hybrid, r²SCAN+rVV10, PBEsol and the LDA: 18 values are off by a mean 8%, 6%, 29%, 42% and 40%, or with signs −2.6%, 3.0%, −29%, −42% and −40% (mark 10%); 11 changes are off by 38%, 20%, 38%, 48% and 43% of their mean size (mark 50%); the sign is right in 10, 11, 10, 9 and 10 of 11 (mark 80%). That passes.", "Undoped CaTiO₃'s permittivity in r²SCAN+rVV10 is about 290 to 590 along its axes, against a measured 170 at room temperature (quoted by Železný and others).", "A ferroelectric cell's permittivity is that of one frozen domain. So a dopant or strain that makes it more polar can lower it here, and yet raise it at room temperature, by bringing the Curie point nearer. No such permittivity has a check against measurements.", "A finer k-mesh moved a soft mode's force constant by up to 0.1 eV/Å² in rutile, anatase and SrTiO₃, which is about 3% of a permittivity of 100, and 30% of one of 1,000. Equivalent axes can differ by as much. Four cases were repeated whole on finer meshes, which moved their gaps by under 1%.", "In the first 63 repeats in Quantum ESPRESSO, with other potentials, PBEsol's 1/ε differed by a median 3%. Soft crystals differed more: KTaO₃'s permittivity was about 330 here and 2,500 there, and BaO's 109 and 75.", "A doped cell is one arrangement, and not an average over them. So the arrangement, and the cell's shape, can decide the sign of a change, and of a trend with the share.", "The learned potential slightly favours polar forms. Of the first 135 cells that were searched again from another seed, two ended lower, by 1 and 4 meV per formula unit. "], "doubts": ["Some of these results are doubtful; see the notes after them."], "static_permittivity_along_a_b_c": {"r²SCAN+rVV10": [280, 80.8, 57.3], "PBEsol": [231, 84.2, 58.3], "LDA": [630, 66.0, 113]}, "mean_static_permittivity": {"r²SCAN+rVV10": 139, "PBEsol": 124, "LDA": 270}, "principal_static_permittivities": {"r²SCAN+rVV10": [55.6, 80.6, 282], "PBEsol": [55.4, 83.9, 234], "LDA": [65.3, 114, 630]}, "optical_permittivity_along_a_b_c": {"PBEsol on the r²SCAN+rVV10 structure": [5.74, 5.67, 5.63], "PBEsol": [5.72, 5.67, 5.61], "LDA": [5.84, 5.76, 5.78]}, "along a (the most polarisable axis in PBEsol)": {"static_permittivity's_numerical_range": {"r²SCAN+rVV10": [237, 347], "PBEsol": [201, 274], "LDA": [406, 2110]}, "permittivity_between_fields_of_±1_MV_per_cm": {"r²SCAN+rVV10": 176, "PBEsol": 186, "LDA": 151}, "polarisation_gained_in_each_field_uC_per_cm2": {"r²SCAN+rVV10": [10.11, 20.8], "PBEsol": [9.2, 23.6], "LDA": [12.45, 14.04]}, "energy_stored_in_each_field_J_per_cm3": {"r²SCAN+rVV10": [4.01, 4.1], "PBEsol": [3.73, 4.04], "LDA": [4.31, 4.39]}}, "soft_mode_along_a_b_c_per_cm": {"r²SCAN+rVV10": [59, 107, 128], "PBEsol": [65, 94, 123], "LDA": [34, 117, 84]}, "its_share_of_the_ions'_permittivity": {"r²SCAN+rVV10": [0.66, 0.17, 0.19], "PBEsol": [0.61, 0.22, 0.07], "LDA": [0.79, 0.12, 0.47]}, "the_cell's_lowest_and_highest_optical_vibration_per_cm": {"PBEsol": [65, 770]}, "gap_eV": {"r²SCAN+rVV10": 2.57, "PBEsol": 2.2, "LDA": 2.06, "HSE06": 3.74, "dielectric-dependent hybrid": 3.8}, "dielectric-dependent_hybrid's_share_of_exact_exchange": 0.176, "space_group": {"r²SCAN+rVV10": "P1, with a polar distortion", "PBEsol": "P1, with a polar distortion", "LDA": "P1, with a polar distortion"}, "a_b_c_A": {"r²SCAN+rVV10": [3.87, 3.873, 3.889], "PBEsol": [3.861, 3.866, 3.882], "LDA": [3.822, 3.834, 3.838]}, "angles_deg": {"r²SCAN+rVV10": [89.3, 90.0, 90.0], "PBEsol": [89.1, 90.0, 90.0], "LDA": [89.1, 90.0, 90.0]}, "volume_per_formula_unit_A3": {"r²SCAN+rVV10": 58.28, "PBEsol": 57.95, "LDA": 56.22}, "mean_polar_shift_of_Ti_along_a_b_c_A": {"r²SCAN+rVV10": [0.03, -0.004, -0.042], "PBEsol": [0.041, -0.001, -0.046], "LDA": [0.004, -0.007, -0.017]}, "polarisation_of_the_ions'_shifts_by_formal_charges_uC_per_cm2": {"r²SCAN+rVV10": 7.5, "PBEsol": 8.5, "LDA": 3.8}, "mean_angle_at_the_anions_that_join_octahedra_deg": {"r²SCAN+rVV10": 153.0, "PBEsol": 152.4, "LDA": 152.3}, "what_explains_them_in_r²SCAN+rVV10": {"by_element": {"La": {"mean_bond_A": 2.526, "shortest_bond_A": 2.288, "coordination": 7.9, "largest_shift_A": 0.18, "mean_PBEsol_born_charge_along_a_b_c_e": [4.19, 3.91, 4.2]}, "Ca": {"mean_bond_A": 2.475, "shortest_bond_A": 2.285, "coordination": 7.2, "largest_shift_A": 0.29, "mean_PBEsol_born_charge_along_a_b_c_e": [2.41, 2.64, 2.46]}, "Ti": {"mean_bond_A": 1.954, "shortest_bond_A": 1.865, "coordination": 5.7, "largest_shift_A": 0.12, "mean_PBEsol_born_charge_along_a_b_c_e": [6.5, 6.23, 6.04]}, "Sc": {"mean_bond_A": 2.06, "shortest_bond_A": 1.993, "coordination": 5.9, "largest_shift_A": 0.08, "mean_PBEsol_born_charge_along_a_b_c_e": [4.3, 4.6, 4.88]}, "O": {"largest_shift_A": 0.62, "mean_PBEsol_born_charge_along_a_b_c_e": [-2.94, -2.93, -2.88]}}, "framework's_bonds": {"ideal": 48, "lost": 0, "new": 0}, "valence_edge": {"over_the_mean_potential_at_the_oxygen_cores_eV": 122.0, "elements'_shares": {"O": 0.95}}, "conduction_edge": {"over_the_mean_potential_at_the_oxygen_cores_eV": 124.56, "elements'_shares": {"Ti": 0.93, "O": 0.05}}}, "changes": {"from": "perovskite CaTiO₃, stress-free", "1000 over the mean static permittivity": {"r²SCAN+rVV10": 5.2, "PBEsol": 7.8, "LDA": -1.5, "methods_agree_on_the_sign": "no", "note": "In PBEsol this change is only an estimate, since a direction in the cell that it's compared with is too flat to resolve. With a force constant of 0.02 eV/Å² there, 1000 over that cell's permittivity is 0.2, but it could be from 0 to 0.9."}, "the permittivity between fields of ±1 MV/cm along the most polarisable axis": {"r²SCAN+rVV10": -15.0, "PBEsol": -22.0, "LDA": 2.0, "methods_agree_on_the_sign": "too close to tell"}, "the gap, in eV": {"r²SCAN+rVV10": -0.27, "PBEsol": -0.23, "LDA": -0.36, "HSE06": -0.23, "dielectric-dependent hybrid": -0.06, "methods_agree_on_the_sign": "yes"}}, "r²SCAN+rVV10_structure": {"cell_A": [[7.739, 0.0, -0.001], [0.0, 7.746, 0.051], [-0.001, 0.051, 7.778]], "fractional_positions": {"La": "0.0007 0.9872 0.9859; 0.5002 0.0171 0.0170", "Ca": "0.0002 0.9825 0.4752; 0.0017 0.4860 0.9676; 0.0008 0.4707 0.4811; 0.5023 0.0200 0.5229; 0.5001 0.5130 0.0216; 0.5014 0.5285 0.5130", "Ti": "0.2552 0.2553 0.2569; 0.2478 0.7437 0.2481; 0.2535 0.7484 0.7371; 0.7559 0.2555 0.2533; 0.7542 0.7420 0.2477; 0.7509 0.7490 0.7364", "Sc": "0.2512 0.2562 0.7439; 0.7478 0.2561 0.7440", "O": "0.2984 0.2857 0.0114; 0.9973 0.2891 0.2053; 0.2190 0.9934 0.2138; 0.1940 0.2090 0.4870; 0.9992 0.2265 0.8104; 0.2883 0.9917 0.7939; 0.2113 0.7104 0.0096; 0.9996 0.7236 0.3017; 0.2824 0.4988 0.2983; 0.2922 0.7919 0.5024; 0.9993 0.8060 0.7259; 0.1999 0.5156 0.7082; 0.6970 0.2845 0.0109; 0.4971 0.2040 0.2871; 0.7794 0.9939 0.2127; 0.8013 0.2071 0.4868; 0.4992 0.2838 0.6801; 0.7101 0.9915 0.7934; 0.7889 0.7100 0.0091; 0.4996 0.7647 0.2117; 0.7163 0.4988 0.2970; 0.7084 0.7916 0.5020; 0.4994 0.7018 0.7823; 0.7985 0.5152 0.7072"}}, "notes_on_the_results": {"doubts": ["In the LDA a vibration that carries a dipole is so soft that the static permittivity along a (the most polarisable axis in PBEsol) is uncertain by more than 20%.", "The functionals differ more than twofold on the polarisation of its ions' shifts, so their static permittivities are for different states.", "In r²SCAN+rVV10 and PBEsol a field of 1 MV/cm seems to switch the cell to another polarisation or form, which may even lie slightly lower, so the permittivity between the fields includes that jump, and may not be reversible.", "In r²SCAN+rVV10, PBEsol and the LDA the cell is polar, so its permittivity may be a frozen ferroelectric's, and far from that at room temperature."]}, "run_times": ["a search with the learned potential PET-MAD, 3 runs (20 to 40 atoms): 70 to 265 s each on 16 vCPUs (AMD EPYC).", "PBEsol relaxation in VASP, 4 runs (40 atoms): 273 to 517 s each on 32 vCPUs (AMD EPYC).", "PBEsol forces on displaced atoms in VASP, 13 runs (40 atoms): 1,168 to 2,563 s each on 32 vCPUs (AMD EPYC, Intel Xeon).", "r²SCAN+rVV10 relaxation in VASP, 2 runs (40 atoms): 771 to 1,307 s each on 32 vCPUs (AMD EPYC, Intel Xeon).", "PBEsol permittivity and Born charges by perturbation theory in VASP, 2 runs (40 atoms): 1,751 to 2,578 s each on 32 vCPUs (AMD EPYC, Intel Xeon).", "r²SCAN+rVV10 forces on displaced atoms in VASP, 8 runs (40 atoms): 671 to 1,534 s each on 32 vCPUs (AMD EPYC, Intel Xeon).", "r²SCAN+rVV10 relaxation under constant forces in VASP, 7 runs (40 atoms): 747 to 2,272 s each on 32 vCPUs (AMD EPYC, Intel Xeon).", "r²SCAN+rVV10 levels on a fine mesh in VASP (40 atoms): 4,413 s on 32 vCPUs (AMD EPYC).", "PBEsol relaxation under constant forces in VASP, 3 runs (40 atoms): 409 to 1,208 s each on 32 vCPUs (AMD EPYC, Intel Xeon).", "PBEsol levels on a fine mesh in VASP, 2 runs (40 atoms): 451 to 555 s each on 32 vCPUs (Intel Xeon).", "LDA relaxation in VASP (40 atoms): 1,297 s on 32 vCPUs (Intel Xeon).", "LDA forces on displaced atoms in VASP, 3 runs (40 atoms): 1,504 to 2,989 s each on 32 vCPUs (AMD EPYC, Intel Xeon).", "LDA permittivity and Born charges by perturbation theory in VASP (40 atoms): 2,009 s on 32 vCPUs (AMD EPYC).", "LDA relaxation under constant forces in VASP, 3 runs (40 atoms): 507 to 1,325 s each on 32 vCPUs (AMD EPYC, Intel Xeon).", "LDA levels on a fine mesh in VASP (40 atoms): 527 s on 32 vCPUs (AMD EPYC).", "HSE06 single point in VASP, 3 runs (20 to 40 atoms): 379 to 829 s each on 32 vCPUs (AMD EPYC).", "dielectric-dependent hybrid single point in VASP (40 atoms): 1,042 s on 32 vCPUs (AMD EPYC).", "PBEsol relaxation in VASP, 4 runs (20 atoms): 103 to 726 s each on 16 vCPUs (AMD EPYC, Intel Xeon).", "PBEsol forces on displaced atoms in VASP, 4 runs (20 atoms): 582 to 1,097 s each on 16 vCPUs (AMD EPYC).", "r²SCAN+rVV10 relaxation in VASP, 2 runs (20 atoms): 630 to 643 s each on 16 vCPUs (AMD EPYC, Intel Xeon).", "PBEsol permittivity and Born charges by perturbation theory in VASP, 2 runs (20 atoms): 872 to 2,696 s each on 16 vCPUs (AMD EPYC).", "r²SCAN+rVV10 forces on displaced atoms in VASP, 5 runs (20 atoms): 498 to 1,093 s each on 16 vCPUs (AMD EPYC, Intel Xeon).", "LDA relaxation in VASP, 2 runs (20 atoms): 141 to 294 s each on 16 vCPUs (AMD EPYC).", "LDA forces on displaced atoms in VASP, 3 runs (20 atoms): 151 to 623 s each on 16 vCPUs (AMD EPYC).", "PBEsol levels on a fine mesh in VASP, 2 runs (20 atoms): 107 to 169 s each on 16 vCPUs (AMD EPYC, Intel Xeon)."]}